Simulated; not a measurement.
{"formula": "Bi2MgIrO6", "space_group": "P2_1/c", "property": "magnetic moments under pressure", "method": {"name": "r²SCAN, from cells of slightly less and more volume with the shape and atoms relaxed, at 0 K", "program": "The DFT code (and the DFT code for the ground state's spin–orbit coupling)", "known_error": "In our tests of r²SCAN on three strongly magnetic metals, the net moment's fall with pressure was within 12% of the measured one in two of them, but three times too small in YFe₂, and in 29 crystals whose d ln m/d ln V was 1 or more, another meta-GGA found no magnetic order in half, and typically differed by a factor of two in the rest."}, "notes": ["The values leave out spin–orbit coupling.", "The remaining notes are on the crystal's structure and ground state.", "Without a U, r²SCAN can turn an insulating oxide or halide with moments into a metal.", "The magnetic orders were compared without spin–orbit coupling, which is strong on Ir, and can change which is lowest.", "r²SCAN can give a metal moments that are too large, or that the real one lacks, and can choose the wrong order."], "caution": "The crystal's structure or ground state is in some doubt; see the notes after the results.", "values": {"log_moment_slope_with_log_volume": null, "hydrostatic_bulk_modulus_GPa": 106}, "structure": {"cell": {"a": 5.568, "b": 5.721, "c": 9.481, "beta": 124.01}, "sites": [["Bi", "4e", 0.2314, 0.0654, 0.727], ["Mg", "2a", 0, 0, 0], ["Ir", "2d", 0.5, 0, 0.5], ["O", "4e", 0.1637, 0.0331, 0.2572], ["O", "4e", 0.2034, 0.6808, 0.0221], ["O", "4e", 0.3466, 0.2284, 0.0598]], "relaxed_in": "r²SCAN", "starting_structure": "a calculated one from the Alexandria database"}, "ground_state": {"method": "r²SCAN", "program": "The DFT code, and the DFT code for spin–orbit coupling, in r²SCAN's locally collinear form", "energy_above_hull_meV_per_atom": 54, "magnetic_order": "ferromagnetic", "kind_of_order_is_decided_in_this_method": false}, "notes_on_the_results": {"notes": ["With 2% less and more volume (steps of 0.02 in ln V), and the shape and atoms relaxed, in the same magnetic order, the pressure changes by +2.26 and −2.00 GPa, which is a bulk modulus of 106 GPa. Each 1% of volume changes a by 0.30%, b by 0.36% and c by 0.30%, and the angles too.", "The remaining notes are on the crystal's structure and ground state.", "The magnetic order is undecided, since the lowest states are too close to rank with confidence.", "Spin–orbit coupling takes the ground state's largest spin moment from 0.45 to 0.27 μB.", "With the coupling, single spins ended up to 69° from their starting order and axis, so its changes include that.", "With spin–orbit coupling, Ir's spin density can point many ways within each atom, and r²SCAN has no unique form for that. The run with it takes the locally collinear form, which follows the spin's direction at each point. The gap and Ir's spin can depend strongly on that choice, and on the code. The projected form, which is the DFT code's default and takes only the spin along one axis, tends to give narrower gaps, and the multicollinear form wider ones. None is known to be the most accurate."]}, "run_times": {"this_property": ["r²SCAN relaxation in a fixed cell, 9 runs (20 atoms, 350 k-points, spin-polarised): from 50 s (3 steps) to 5.9 min (6 steps) on 16 vCPUs, summing to 20 min."]}}